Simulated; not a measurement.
{"formula": "CrRh2Pd", "space_group": "R-3m", "property": "altermagnetism and spin splitting", "method": {"name": "r²SCAN", "program": "dft", "known_error": "Its classing of a given order agreed with a second analysis for all 137 antiferromagnets in our tests, so it is as sure as the calculated order and structure."}, "notes": ["The remaining notes are on the crystal's structure and ground state.", "r²SCAN puts the magnetic metals Cr, Fe and Co too low in energy beside many of their compounds, so one that has been made can seem unstable, most of all where that element is among its competing phases.", "A non-collinear magnetic order, of which none was calculated, may be lower.", "r²SCAN can give a metal moments that are too large, or that the real one lacks, and can choose the wrong order."], "caution": "The crystal's structure or ground state is in some doubt; see the notes after the results.", "structure": {"cell": {"a": 2.708, "c": 26.237}, "sites": [["Cr", "3a", 0, 0, 0], ["Rh", "6c", 0, 0, 0.2556], ["Pd", "3b", 0, 0, 0.5]], "relaxed_in": "r²SCAN", "starting_structure": "a calculated one from the Alexandria database"}, "values": {"is_altermagnet": false, "largest_spin_moment_within_a_sphere_μB": 2.48}, "ground_state": {"method": "r²SCAN", "program": "dft", "energy_above_hull_meV_per_atom": 80, "magnetic_order": "antiferromagnetic"}, "notes_on_the_results": {"notes": ["In the calculated order, spins are opposed in 2/3 of the Cr–Cr pairs at 2.71 Å. The real crystal's pattern can be another.", "It isn't an altermagnet, since a translation takes one spin's atoms to the other's, which makes the two spins' bands the same at every k-point. None of the orders that were searched is one.", "The remaining notes are on the crystal's structure and ground state.", "In its magnetic order, a distortion strains the crystal by up to 1.1% and shifts atoms by up to 0.02 Å, which is averaged out in the structure that is given."]}}